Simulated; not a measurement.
{"formula": "Ca3WO6", "space_group": "P2_1/c", "property": "relaxed structure and ground state", "method": {"name": "BEEF-vdW", "program": "VASP 6.6.1", "in_general": "The crystal is relaxed with density functional theory in VASP, a plane-wave PAW code, using BEEF-vdW, a nonlocal van der Waals functional that was trained on molecules, solids and surfaces, with spin. DFT starts from a learned potential's guess (PET-MAD or PET-OMat) where that lies near the starting structure, and from the starting structure too where the guess goes far. A few collinear magnetic orders are tried wherever a moment survives, and the relaxation keeps the starting symmetry unless such an order lowers it. All this is at 0 K, for perfectly ordered crystals, without zero-point energy, spin–orbit coupling or a Hubbard U. VASP gives the energies, forces and stresses, and our own optimiser moves the atoms and the cell, with the stress corrected for the finite cutoff."}, "structure": {"cell": {"a": 5.596, "b": 5.869, "c": 9.832, "beta": 124.52}, "sites": [["Ca", "2a", 0, 0, 0], ["Ca", "4e", 0.2279, 0.0553, 0.7427], ["W", "2d", 0.5, 0, 0.5], ["O", "4e", 0.1669, 0.1751, 0.4504], ["O", "4e", 0.2613, 0.7253, 0.4278], ["O", "4e", 0.3908, 0.0556, 0.2761]], "relaxed_in": "BEEF-vdW", "starting_structure": "a measured one from the Crystallography Open Database", "before_relaxation": {"space_group": "P2_1/c", "cell": {"a": 5.552, "b": 5.81, "c": 9.728, "beta": 124.61}, "sites": [["Ca", "2a", 0, 0, 0], ["Ca", "4e", 0.2294, 0.0569, 0.7442], ["W", "2d", 0.5, 0, 0.5], ["O", "4e", 0.1676, 0.1755, 0.4505], ["O", "4e", 0.2641, 0.7248, 0.4306], ["O", "4e", 0.387, 0.0526, 0.2746]]}}, "values": {"volume_Å3_per_atom": 13.3, "density_g_per_cm3": 4.99, "formation_energy_eV_per_atom": -2.87, "band_gap_eV": 3.22, "least_direct_gap_eV": 3.44, "magnetic_order": "none"}, "measured": ["Measured at an unlisted temperature: a = 5.552 Å, b = 5.810 Å, c = 9.728 Å and β = 124.61° (Day et al., Journal of Solid State Chemistry, 2011; COD 1563081). The relaxed volume is 3.0% larger. In the measured cell, the relaxed fractional coordinates put every atom within 0.03 Å of its measured place."], "notes_on_the_results": {"notes": ["Relaxed Ca₃WO₆: space group P2_1/c, 20 atoms in the primitive cell, 13.30 Å³ per atom, 4.99 g/cm³", "Neighbours: Ca1 has 6 O (2 at 2.29, 2 at 2.35 and 2 at 2.36 Å) [CaO₆ octahedron, angles 85 to 95°]. Ca2 has 8 O at 2.34 to 3.03 Å [1 more O at 3.42 Å]. W has 6 O (2 at 1.93 and 4 at 1.95 Å) [WO₆ octahedron]. O1 has 1 W at 1.93 Å and 4 Ca (2 at 2.29 to 2.36 and 2 at 2.75 to 2.78 Å). O2 has 1 W at 1.95 Å and 4 Ca (3 at 2.36 to 2.60 and 1 at 3.03 Å). O3 has 1 W at 1.95 Å and 3 Ca (1 at 2.34, 1 at 2.35 and 1 at 2.41 Å). The shortest Ca–Ca distance is 3.27 Å and Ca–W 3.34 Å.", "Formation energy: −2.870 eV per atom, from fcc Ca (space group Fm-3m), bcc W (space group Im-3m) and O₂ molecules.", "Magnetism: no moments survive from a start with parallel spins.", "Band gap (BEEF-vdW): 3.22 eV, indirect, from the zone-boundary point k = (0.5, 0, 0) to Γ. The least direct gap is 3.44 eV, at Γ. Here k is in the reciprocal axes of the conventional cell."]}, "run_times": {"this_calculation": ["VASP, BEEF-vdW single point, 2 runs (20 atoms): 1.9 min (24 k-points, spin-polarised, light settings) and 3.4 min (72 k-points) on 32 vCPUs (AMD EPYC).", "The learned potential PET-OMat, finite-difference Hessian to precondition DFT's relaxation (20 atoms): 9 s on 4 vCPUs (Intel Xeon).", "VASP, BEEF-vdW relaxation (20 atoms, 24 k-points, 3 steps): 3.5 min on 32 vCPUs (Intel Xeon).", "VASP, BEEF-vdW single point with band energies (20 atoms, 36 k-points, bands at 148 k-points): 9.5 min on 32 vCPUs (AMD EPYC).", "Together these used 9.8 vCPU-hours."]}}